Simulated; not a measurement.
{"formula": "NaCaB5O9", "space_group": "P2_1/c", "property": "band gap", "method": {"name": "HSE06, without phonons or spin–orbit coupling, but for the values that name the coupling", "program": "dft"}, "structure": {"cell": {"a": 6.429, "b": 13.825, "c": 7.821, "beta": 108.91}, "sites": [["Na", "4e", 0.0268, 0.0891, 0.3428], ["Ca", "4e", 0.3997, 0.7378, 0.4292], ["B", "4e", 0.0695, 0.1411, 0.8781], ["B", "4e", 0.0928, 0.2457, 0.6277], ["B", "4e", 0.2725, 0.546, 0.7303], ["B", "4e", 0.3532, 0.1097, 0.7392], ["B", "4e", 0.4151, 0.5622, 0.1691], ["O", "4e", 0.0172, 0.7208, 0.7561], ["O", "4e", 0.0252, 0.1694, 0.0418], ["O", "4e", 0.054, 0.5534, 0.6911], ["O", "4e", 0.2558, 0.1886, 0.602], ["O", "4e", 0.2768, 0.0155, 0.659], ["O", "4e", 0.3027, 0.1291, 0.9029], ["O", "4e", 0.3429, 0.654, 0.1482], ["O", "4e", 0.3621, 0.0426, 0.2952], ["O", "4e", 0.4055, 0.6222, 0.7185]], "relaxed_in": "r²SCAN", "starting_structure": "a calculated one from the Open Quantum Materials Database"}, "values": {"band_gap_eV": 7.28, "gap_type": "direct", "valence_top_at": "Γ", "conduction_bottom_at": "Γ", "least_direct_gap_eV": 7.28, "band_gap_with_spin_orbit_eV": 7.28}, "ground_state": {"method": "r²SCAN", "program": "dft", "energy_above_hull_meV_per_atom": 2, "band_gap_eV": 6.08, "magnetic_order": "none"}, "notes_on_the_results": {"notes": ["Spin–orbit coupling doesn't change the gap in r²SCAN on this structure, and so is taken not to change HSE06's."], "on_the_method": {"known_error": "In our tests on 19 crystals other than halides to which it gave over 6 eV, HSE06 missed the measured gap, mostly an edge of absorption, by 0.65 eV on average, and was usually too narrow."}}, "run_times": {"this_property": ["HSE06 single point with band energies (64 atoms, 10 k-points, bands at 6 k-points): 39 s on 32 vCPUs (AMD EPYC).", "r²SCAN+SOC single point with band energies (64 atoms, 20 k-points, with a search for the band edges over many further k-points): 38 s on 16 vCPUs (AMD EPYC).", "Together these used 31 vCPU-minutes.", "Of these, the runs added for a study of the band edges with spin–orbit coupling (methods run: r²SCAN+SOC) used 10 vCPU-minutes.", "A calculation may also rest on runs that weren't added for it."]}}